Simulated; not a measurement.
{"series": "The resistivity of foreign atoms between the sites of Al2Sc", "what_changes": "the foreign element", "about": "These values are gathered from the members' own records, and the series may have further members that aren't given here. A pair of members is compared in the methods that have both. The methods disagree on it if two put it in opposite orders, each by more than any stated margin, and it's otherwise too close to tell if one is within that margin. Signs are counted likewise. A percentage is null where the mean size is within the margin. Agreement between methods doesn't show that they're right.", "quantities": [{"quantity": "the added resistivity in the dilute limit, in µΩ·cm per at.%, as a mean over directions", "methods_and_checks": ["The cold residual resistivity of a lone relaxed defect, by plane-wave PAW DFT, with no spin–orbit coupling. This method passed its lab check on elemental metals. The main method differed from the measured residual resistivities of 67 solutes and vacancies, in 12 elemental metals, by 30% on average, where our limit for passing is 35%. The 6 vacancies were off by a factor of 1.6 on average (5 too high), and the 12 solutes in cobalt by a factor of 1.6 on average (11 too low). The worst was a magnetic solute, too low by a factor of 4.9 in r²SCAN, but within a quarter in three other functionals. The main method differed from 6 less certain values, among them Ru's only two, by a factor of 2.3 on average. We found no measurement for Rh, Ir or a compound."], "members": [{"member": "C", "r²SCAN": 21.7, "PBEsol": 22.1, "RPBE": 21.8, "LAK": 21.4}, {"member": "N", "r²SCAN": 24.7, "PBEsol": 24.7, "RPBE": 24.8, "LAK": 24.7}, {"member": "O", "r²SCAN": 25.0, "PBEsol": 25.7, "RPBE": 25.3, "LAK": 24.7}, {"member": "Cl", "r²SCAN": 32.0, "PBEsol": 32.8, "RPBE": 32.4, "LAK": 31.5}], "agreement": {"margin": 0.1, "all methods": {"on_each_member's_sign": {"agree": 4, "disagree": 0}, "on_each_pair's_order": {"agree": 5, "disagree": 0, "too_close_to_tell": 1}}, "PBEsol against r²SCAN": {"on_each_member's_sign": {"agree": 4, "disagree": 0}, "on_each_pair's_order": {"agree": 6, "disagree": 0}, "mean_difference": 0.475, "mean_absolute_difference_as_percent_of_the_mean_size": 1.8, "mean_absolute_difference_in_changes_between_members_as_percent_of_their_mean_size": 8.7}, "RPBE against r²SCAN": {"on_each_member's_sign": {"agree": 4, "disagree": 0}, "on_each_pair's_order": {"agree": 6, "disagree": 0}, "mean_difference": 0.225, "mean_absolute_difference_as_percent_of_the_mean_size": 0.9, "mean_absolute_difference_in_changes_between_members_as_percent_of_their_mean_size": 3.5}, "LAK against r²SCAN": {"on_each_member's_sign": {"agree": 4, "disagree": 0}, "on_each_pair's_order": {"agree": 5, "disagree": 0, "too_close_to_tell": 1}, "mean_difference": -0.275, "mean_absolute_difference_as_percent_of_the_mean_size": 1.1, "mean_absolute_difference_in_changes_between_members_as_percent_of_their_mean_size": 4.8}}}]}